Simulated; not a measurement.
{"formula": "KNaRhF6", "space_group": "P312", "property": "band gap", "method": {"name": "HSE06, without phonons or spin–orbit coupling", "program": "dft", "known_error": "In our one test on a magnet of a 4d or 5d metal HSE06's gap was about 2 eV wider than the measured one, and in 44 magnetic insulators of 3d metals it missed by 0.7 eV on average."}, "notes": ["Whether the gap is direct is judged in the zone of the magnetic cell, which is twice as large as the crystal's primitive cell and folds its bands.", "An atomic sphere holds only a third to three quarters of a 4d or 5d ion's spin.", "The remaining notes are on the crystal's structure and ground state.", "r²SCAN can choose the wrong magnetic order, or give one to a crystal that really has none."], "caution": "The crystal's structure or ground state is in some doubt; see the notes after the results.", "values": {"band_gap_eV": 2.42, "gap_type": "direct", "least_direct_gap_eV": 2.42, "sizes_of_the_largest_moments_within_atomic_spheres_μB": {"Rh": 0.64}}, "structure": {"cell": {"a": 5.635, "c": 5.483}, "sites": [["K", "1a", 0, 0, 0], ["Na", "1d", "1/3", "2/3", 0.5], ["Rh", "1f", "2/3", "1/3", 0.5], ["F", "6l", 0.3892, 0.0492, 0.6984]], "relaxed_in": "r²SCAN", "starting_structure": "a calculated one from the Alexandria database"}, "ground_state": {"method": "r²SCAN", "program": "dft", "energy_above_hull_meV_per_atom": 21, "band_gap_eV": 0.56, "magnetic_order": "antiferromagnetic", "kind_of_order_is_decided_in_this_method": false}, "notes_on_the_results": {"notes": ["The remaining notes are on the crystal's structure and ground state.", "The magnetic order is undecided, since the lowest states are too close to rank with confidence.", "The gap depends on the order: in r²SCAN and on the same k-points, another state, with a net moment of 1.0 μB per formula unit, has a gap that is 0.11 eV narrower.", "The ground state leaves out spin–orbit coupling, which is strong on Rh, and can change or remove the moments, and with them the order and any gap."]}, "run_times": {"this_property": ["HSE06 single point with band energies (18 atoms, 30 k-points, bands at 4 k-points, spin-polarised): 71 s on 16 vCPUs (AMD EPYC)."]}}